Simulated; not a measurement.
{"formula": "Zr2Fe3Cu", "space_group": "P6_3/mmc", "property": "relaxed structure and formation energy", "method": {"name": "r²SCAN", "program": "dft", "known_error": "On magnetic metals in our tests, it missed measured formation enthalpies by 0.08 eV per atom and volumes by 2% on average. Its competing phases and elements may have used any of our builds. Put on one zero, their energies agreed within 0.13 meV per atom in nine of ten, but about one magnetic run in fifty ended in another state."}, "notes": ["A learned potential took the relaxation's first steps, and DFT finished it. No distortion of lower symmetry was looked for, except any that an order of spins or orbitals brings, so the crystal may be unstable against one.", "The hull is built from a list of measured and predicted phases of these elements, in the same method. Most of those were relaxed by a learned potential and then loosely by DFT, which in a few left the potential's cell as it was.", "In our tests the cohesive energies of 22 transition metals missed by 0.4 eV per atom on average, and a compound carries its elements' errors in proportion.", "The states at the Fermi level are averaged over about 0.1 eV.", "The formation energy is relative to ω-Zr (lower in r²SCAN than its usual form), ferromagnetic bcc Fe and fcc Cu.", "Our list of phases has no other structure of this formula, so none was compared.", "r²SCAN puts the magnetic metals Cr, Fe and Co too low in energy beside many of their compounds, so one that has been made can seem unstable, most of all where that element is among its competing phases. In our tests, the formation energies of CoSb, Co₂P, Zr₂Co, HfCo₂, FeGe, FeSi and Cr₃Si lay about 0.1 to 0.2 eV per atom above measured ones, but those of Pt's alloys with Cr or Fe (CrPt₃, FePt, FePt₃ and Fe₃Pt) lay about as far below.", "r²SCAN can give a metal moments that are too large, or that the real one lacks, and can choose the wrong order."], "structure": {"cell": {"a": 4.972, "c": 8.275}, "sites": [["Zr", "4f", "1/3", "2/3", 0.0637], ["Fe", "6h", 0.8308, 0.6616, 0.25], ["Cu", "2a", 0, 0, 0]], "relaxed_in": "r²SCAN", "before_relaxation": {"source": "a calculated one from the Alexandria database", "space_group": "P6_3/mmc", "cell": {"a": 4.923, "c": 8.332}, "sites": [["Zr", "4f", "1/3", "2/3", 0.0678], ["Fe", "6h", 0.8311, 0.6622, 0.25], ["Cu", "2a", 0, 0, 0]]}}, "values": {"formation_energy_eV_per_atom": -0.131, "energy_above_hull_meV_per_atom": 64, "cohesive_energy_eV_per_atom": 5.01, "band_gap_eV": 0.0, "states_at_fermi_level_per_eV_per_atom": 0.72, "unenhanced_sommerfeld_coefficient_mJ_per_K2_per_mol_of_atoms": 1.71, "density_g_per_cm3": 7.75, "volume_Å3_per_atom": 14.76, "magnetic_order": "antiferromagnetic", "kind_of_order_is_decided_in_this_method": true, "net_moment_μB_per_formula_unit": 0.0, "dimensions_of_bonding": 3, "is_polar": false, "nearest_neighbours_Å": {"Fe–Fe": 2.45, "Fe–Cu": 2.53, "Zr–Cu": 2.92}, "neighbours": {"Zr": "3 Cu at 2.92 Å, 9 Fe (6 at 2.93 and 3 at 2.96 Å) and 4 Zr (3 at 3.06 and 1 at 3.08 Å)", "Fe": "4 Fe (2 at 2.45 and 2 at 2.52 Å), 2 Cu at 2.53 Å and 6 Zr (4 at 2.93 and 2 at 2.96 Å) [icosahedron]", "Cu": "6 Fe at 2.53 Å and 6 Zr at 2.92 Å [icosahedron]"}, "lowest_mixture_of_other_formulas": [{"formula": "ZrFe2", "space_group": "Fd-3m", "share_of_atoms": 0.75, "formation_energy_eV_per_atom": -0.199, "structure_is_from": "the Materials Project"}, {"formula": "Zr3Cu8", "space_group": "Pnma", "share_of_atoms": 0.141, "formation_energy_eV_per_atom": -0.181, "structure_is_from": "the Materials Project"}, {"formula": "Zr7Cu10", "space_group": "Cmce", "share_of_atoms": 0.109, "formation_energy_eV_per_atom": -0.183, "structure_is_from": "the Materials Project"}], "energy_above_that_mixture_meV_per_atom": 64}, "run_times": {"relaxation_and_ground_state": ["The learned potential PET-OMat, first guess at the structure, which DFT may not use (12 atoms): 8 s on 4 vCPUs (Intel Xeon).", "r²SCAN single point, 2 runs (12 atoms, spin-polarised): 18 s (75 k-points) and 43 s (320 k-points, light settings) on 4 vCPUs (AMD EPYC).", "r²SCAN relaxation, 3 runs (12 atoms, 320 k-points, spin-polarised): from 20 s (5 steps) to 51 s (7 steps) on 16 vCPUs, summing to 92 s.", "r²SCAN single point, 4 runs (12 atoms, light settings): from 9 s (320 k-points) to 23 s (320 k-points, spin-polarised) on 4 vCPUs (AMD EPYC), summing to 67 s.", "r²SCAN single point, 13 runs (spin-polarised): from 15 s (24 atoms, 192 k-points, light settings) to 47 s (12 atoms, 320 k-points, light settings) on 16 vCPUs, summing to 5.9 min.", "r²SCAN single point with band energies (12 atoms, 600 k-points, bands at 125 k-points, spin-polarised): 31 s on 16 vCPUs (AMD EPYC).", "Together these used 2.3 vCPU-hours."]}}